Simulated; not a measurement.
{"formula": "RaY2NiO5", "space_group": "Immm", "property": "Bader charges", "method": {"name": "r²SCAN+U (U = 2.4 eV on Ni), with Bader's analysis of the density", "program": "our DFT code", "known_error": "In our tests on over 100 crystals, our DFT code's and VASP's mean charges of an element differed by 0.01 e in the median, and by about 0.3 e at most, in perchlorates, where our DFT code's match a calculation with all the electrons."}, "notes": ["Sites are numbered by element in the order of the structure's list, and are given only where an element's atoms differ by 0.05 e or more.", "A Bader charge is not an oxidation state: in a salt it's usually smaller, and in an alloy it also counts how the atoms share the space.", "Our own script averages the atoms' charges, and gives any maximum of the density on a bond between two like atoms of a non-metal or metalloid to those atoms.", "The values leave out spin–orbit coupling.", "The remaining notes are on the crystal's structure and ground state.", "Nearly all the compounds of Ra from which the hull is built are copies of like elements' compounds, so a missing competing phase is likelier than usual.", "In our tests on oxides of divalent Mn or Ni, the gap in r²SCAN with a U was mostly too narrow, by up to 1.8 eV.", "r²SCAN+U can choose the wrong magnetic order, or give one to a crystal that really has none."], "values": {"mean_charges_e": {"Ra": 1.57, "Y": 2.18, "Ni": 1.24, "O": -1.44}, "charges_of_unlike_sites_e": {"O1": -1.39, "O2": -1.45}, "mean_basin_volumes_Å3": {"Ra": 25.5, "Y": 12.4, "Ni": 8.7, "O": 13.4}}, "structure": {"cell": {"a": 3.798, "b": 5.823, "c": 11.377}, "sites": [["Ra", "2a", 0, 0, 0], ["Y", "4j", 0.5, 0, 0.2966], ["Ni", "2c", 0.5, 0.5, 0], ["O", "2d", 0.5, 0, 0.5], ["O", "8l", 0, 0.2372, 0.3491]], "relaxed_in": "r²SCAN+U (U = 2.4 eV on Ni)", "starting_structure": "a guess, made by putting other elements into another crystal's structure, with its cell estimated from like compounds, by learned potentials and a fit to DFT's volumes"}, "ground_state": {"method": "r²SCAN+U", "program": "our DFT code", "energy_above_hull_meV_per_atom": 0, "magnetic_order": "antiferromagnetic"}, "repeats": [{"of": "Bader's analysis", "report": ["The program critic2 divided VASP's r²SCAN+U density of our DFT code's structure among the atoms by Bader's method.", "Bader charges, in e, as each element's mean: Ra +1.57, Y +2.18, Ni +1.25 and O −1.44.", "Where an element's atoms differ, their charges by site are: O1 −1.39 and O2 −1.45."]}], "run_times": {"this_property": ["Our DFT code, r²SCAN+U single point with Bader charges (18 atoms, 200 k-points, spin-polarised): 39 s on 16 vCPUs (Intel Xeon)."]}}